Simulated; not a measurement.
{"property": "hyperfine couplings of a paramagnetic defect, as ESR and ENDOR would see them", "host": "quartz-type GeO₂", "formula": "GeO2", "defect": "Hf on a site of Ge next to an interstitial H", "symbol": "Hf_Ge–H_i", "charge": 0, "spin_S": "1/2", "method": "Every coupling is calculated by DFT, and not measured, in the plane-wave PAW program VASP 6.6.1 (a patched build), with the tensors as in Szász, Hornos, Marsman and Gali (Phys. Rev. B 88, 075202). Each is under its method's name: the screened hybrid HSE06; DD-PBE0, an unscreened hybrid with a share of 1/ε∞ = 0.339 of exact exchange (with ε∞ from r²SCAN in our DFT code); the meta-GGA r²SCAN; or the GGA PBEsol. With less exact exchange a trapped carrier tends to spread further. The cell has 126 sites, on r²SCAN's lattice from our DFT code, with the Γ point alone, a cutoff of 400 eV and the PAW files Ge_d_GW, H, Hf_sv and O. The starting structure and the spin came from an earlier search over sites, shapes and spins, in r²SCAN and HSE06 in our DFT code. HSE06 relaxed it at that spin, aiming at forces under 0.05 eV/Å. Each method was then made self-consistent at that one structure and spin, from HSE06's orbitals. The contact term includes VASP's perturbative term for the core's polarisation at O, which VASP finds with a GGA's potential in every method. It leaves out the frozen core's polarisation at Ge and Hf. No quadrupole coupling is given for Hf, as the field gradient there depends too much on the PAW file or on spin–orbit coupling. The calculation is scalar-relativistic, with no spin–orbit coupling, and so has no g shift and no orbital term. It has no vibrations either. Nuclear spins, moments and abundances are from EasySpin's table, after Stone (IAEA INDC(NDS)-0658 and 0650).", "lab_check": "For nuclei other than transition-metal guests' own, the method passed its check against 73 measured couplings of 45 centres: HSE06's median error in a coupling's size was 7%, with 65 within 30%. DD-PBE0's was 7%, r²SCAN's 10% and PBEsol's 19%. HSE06's median error in 16 measured quadrupole couplings' sizes was 8%, and 58 of 71 centres had the point group of their source's model. Signs weren't checked, and many of the measured values were read from abstracts or from others' tables. Another 8 measured centres have no finished calculation.", "known_error": "In tests in HSE06 on a few centres, the largest coupling of the atom with the most spin changed by up to 7% in a cell twice as large (5 centres, in SiC, AlN, Si₃N₄ and HfO₂), by up to 3% with a higher cutoff and finer grids (9 centres), and by under 1% when relaxed further (10). In the first two of those tests, weaker couplings changed by up to 11% and 6%. All of those were at the Γ point. For five more centres in smaller cells of InGaZnO₄, In₂O₃ and ZnO, three of them at a mean-value point, the higher cutoff and finer grids changed none by over 4%. In narrower gaps the spin reaches further, and the errors are larger: for Se⁺ in Si, in PBEsol, 512 sites on a mesh changed the nearest Si's coupling by about 20%, and a weaker one by over a factor of two. Each PAW file was tested on a few small radicals or free ions, against all-electron X2C in PySCF in the same functional, with the coupling's operator by our own code. Each isotope below has VASP's error in a for the worst test with s-like spin, and for the worst with pure p or d spin, whose a comes from polarisation alone, where there was such a test. Those errors are percentages of the all-electron HSE06 value, and a positive one lies on the side away from zero. With p or d spin, much of r²SCAN's and PBEsol's difference from HSE06 in a is this error in the core's treatment, so b and the atoms' spins compare the functionals more fairly. The field gradients weren't tested in that way. Quadrupole couplings of B, Zn, Ga, Ge and In may be somewhat off. Searching 61 defects again, with three times the random moves, found a lower state at 7 of their 183 stable charges (4%).", "definitions": "Couplings are for H = S·A·I, with the state's whole spin S, and include the sign of the isotope's magnetic moment. The isotropic part a is the contact term. The axial part b is half of the dipolar principal value of largest size, so an axial tensor has a + 2b along its axis and a − b across it. At g = 2, 28.0 MHz splits a line by 1 mT. Vzz is the electric field gradient's principal value of largest size, and η is |Vxx − Vyy|/|Vzz|. In the methods other than HSE06, b and Vzz are from the principal values whose axes lie nearest to HSE06's. An atom's spin is the net spin, in electrons, of all the space that is nearer to it than to any other atom, so a vacancy's is shared among its neighbours. The parts by angular momentum are those within its PAW sphere, which misses much of a diffuse orbital and can take in some of a neighbour's. Places are in Å from the defect's middle. They and the axes are in the Cartesian frame of the primitive cell below. A small v is a vacancy.", "notes": ["In the search this charge was never the lowest, at any Fermi level in the gap, so it would be seen only out of equilibrium, as after light or irradiation."], "structure_in_HSE06": {"in_words": "One Hf lies on a 4-fold site of Ge, with 4 O at 1.91 to 2.02 Å. One H lies between the sites, with 1 O at 0.98 Å. Those two atoms are 2.64 Å apart.", "atoms_as_element_x_y_z_spin": ["Hf 1.19 -0.30 0.48 0.06", "H -1.19 0.30 -0.48 0.02", "O -0.44 0.77 -0.05 0.16", "O -2.51 -0.79 -0.79 0.00", "O 0.34 -1.88 1.13 0.01", "O 2.33 0.22 1.94 0.00", "O 2.38 -0.81 -0.95 0.02", "Ge 0.67 2.07 -1.40 0.43"]}, "spin_on_all_atoms_by_element": {"HSE06": {"Ge": 0.45, "H": 0.02, "Hf": 0.06, "O": 0.48}, "DD-PBE0": {"Ge": 0.46, "H": 0.02, "Hf": 0.06, "O": 0.47}, "r²SCAN": {"Ge": 0.44, "H": 0.02, "Hf": 0.05, "O": 0.49}, "PBEsol": {"Ge": 0.41, "H": 0.02, "Hf": 0.05, "O": 0.52}}, "isotopes": {"¹⁷⁷Hf": {"I": "7/2", "γ/2π_MHz/T": 1.728, "Q_barn": 3.37, "natural_abundance_percent": 18.6, "tests_on_radicals": {"with pure d spin": "none", "with s-like spin": {"all_electron_a_in_HSE06_MHz": 511, "VASP's_error_percent": {"HSE06": 10, "r²SCAN": 10, "PBEsol": 12}}, "VASP's_error_in_b_in_HSE06_percent": -7}}, "¹H": {"I": "1/2", "γ/2π_MHz/T": 42.577, "natural_abundance_percent": 99.9885, "tests_on_radicals": {"with s-like spin": {"all_electron_a_in_HSE06_MHz": 1440, "VASP's_error_percent": {"HSE06": 0, "r²SCAN": 1, "PBEsol": 0}}}}, "⁷³Ge": {"I": "9/2", "γ/2π_MHz/T": -1.49, "Q_barn": -0.19, "natural_abundance_percent": 7.73, "tests_on_radicals": {"with s-like spin": {"all_electron_a_in_HSE06_MHz": -209, "VASP's_error_percent": {"HSE06": -3, "r²SCAN": -4, "PBEsol": 0}}, "with pure p spin": {"all_electron_a_in_HSE06_MHz": -60.2, "VASP's_error_percent": {"HSE06": -12, "r²SCAN": -18, "PBEsol": 1}}, "VASP's_error_in_b_in_HSE06_percent": -1}}, "¹⁷O": {"I": "5/2", "γ/2π_MHz/T": -5.774, "Q_barn": -0.0256, "natural_abundance_percent": 0.038, "tests_on_radicals": {"with s-like spin": {"all_electron_a_in_HSE06_MHz": -275, "VASP's_error_percent": {"HSE06": 3, "r²SCAN": 15, "PBEsol": 6}}, "with pure p spin": {"all_electron_a_in_HSE06_MHz": -58.8, "VASP's_error_percent": {"HSE06": 5, "r²SCAN": 69, "PBEsol": 19}}, "VASP's_error_in_b_in_HSE06_percent": 2}}}, "about_the_shells": "No symmetry was imposed on the runs. The approximate point group has those of the crystal's operations that keep the nearby atoms within 0.07 Å (0.2 Å in a flexible network, if its bonds match), and the main spins and their couplings within 15%, in HSE06 or on a mesh if one was run. Spins and tensors are averaged over it, since the supercell and its k-point often have less symmetry than the defect. Where they split like nuclei by more than that, the group found is too low. A shell is the nuclei of one element that lie about as far from the defect's middle and whose principal values match within about 5% of the largest, by symmetry or by chance. Its values are their mean, and its place, neighbours and axis are those of one of them. Only the defect's own atoms, those with the most spin and the most strongly coupled are given, and none that lies nearly as close to the defect's image in the next cell. The values are for one frozen structure, whose spin can be gathered on fewer atoms than ESR finds. A real centre that hops or tunnels between like distortions shows their average, and one on another of the host's sites may differ.", "approximate_point_group": "C1", "shells": [{"nucleus": "¹⁷⁷Hf", "count": 1, "role": "the defect's own", "place_Å": "1.19 -0.30 0.48", "from_the_nearest_atom_with_the_most_spin_Å": 3.07, "neighbours": "4 O at 1.91 to 2.02 Å", "spin_on_each_atom": {"HSE06": 0.057, "DD-PBE0": 0.058, "r²SCAN": 0.052, "PBEsol": 0.053}, "spin_in_its_sphere_in_HSE06": {"s": 0.001, "p": 0.003, "d": 0.009}, "isotropic_a_MHz": {"HSE06": 54.7, "DD-PBE0": 52.6, "r²SCAN": 53.1, "PBEsol": 65.0}, "axial_b_MHz": {"HSE06": 5.56, "DD-PBE0": 5.7, "r²SCAN": 5.46, "PBEsol": 4.9}, "principal_values_in_HSE06_MHz": [65.8, 49.5, 48.7], "axis_of_b_in_HSE06": "0.22 0.90 -0.38"}, {"nucleus": "¹H", "count": 1, "role": "the defect's own", "place_Å": "-1.19 0.30 -0.48", "from_the_nearest_atom_with_the_most_spin_Å": 2.73, "neighbours": "1 O at 0.98 Å", "spin_on_each_atom": {"HSE06": 0.017, "DD-PBE0": 0.016, "r²SCAN": 0.017, "PBEsol": 0.017}, "spin_in_its_sphere_in_HSE06": {"s": 0.004, "p": 0.002}, "isotropic_a_MHz": {"HSE06": 16.6, "DD-PBE0": 16.3, "r²SCAN": 17.0, "PBEsol": 15.5}, "axial_b_MHz": {"HSE06": 8.27, "DD-PBE0": 8.5, "r²SCAN": 8.21, "PBEsol": 7.25}, "principal_values_in_HSE06_MHz": [33.2, 13.4, 3.4], "axis_of_b_in_HSE06": "0.77 0.46 0.44"}, {"nucleus": "⁷³Ge", "count": 1, "role": "the one with the most spin in HSE06", "place_Å": "0.67 2.07 -1.40", "neighbours": "4 O at 1.76 to 2.18 Å", "spin_on_each_atom": {"HSE06": 0.43, "DD-PBE0": 0.442, "r²SCAN": 0.412, "PBEsol": 0.364}, "spin_in_its_sphere_in_HSE06": {"s": 0.157, "p": 0.123, "d": 0.012}, "isotropic_a_MHz": {"HSE06": -560, "DD-PBE0": -571, "r²SCAN": -546, "PBEsol": -500}, "axial_b_MHz": {"HSE06": -15.3, "DD-PBE0": -16.2, "r²SCAN": -14.4, "PBEsol": -11.8}, "principal_values_in_HSE06_MHz": [-591, -546, -544], "axis_of_b_in_HSE06": "0.40 -0.64 0.66", "quadrupole_coupling_eQVzz/h_MHz": {"HSE06": 25.0, "DD-PBE0": 26.4, "r²SCAN": 24.4, "PBEsol": 19.8}, "η_in_HSE06": 0.59}, {"nucleus": "¹⁷O", "count": 1, "place_Å": "-0.44 0.77 -0.05", "from_the_nearest_atom_with_the_most_spin_Å": 2.18, "neighbours": "1 H at 0.98 Å, 1 Hf at 2.02 Å and 1 Ge at 2.18 Å", "spin_on_each_atom": {"HSE06": 0.157, "DD-PBE0": 0.158, "r²SCAN": 0.154, "PBEsol": 0.145}, "spin_in_its_sphere_in_HSE06": {"s": 0.017, "p": 0.122}, "isotropic_a_MHz": {"HSE06": -148, "DD-PBE0": -155, "r²SCAN": -152, "PBEsol": -126}, "core's_part_of_a_in_HSE06_MHz": 18.8, "axial_b_MHz": {"HSE06": -25.1, "DD-PBE0": -25.5, "r²SCAN": -24.9, "PBEsol": -22.2}, "principal_values_in_HSE06_MHz": [-199, -124, -123], "axis_of_b_in_HSE06": "-0.60 -0.46 0.65", "quadrupole_coupling_eQVzz/h_MHz": {"HSE06": -5.78, "DD-PBE0": -5.84, "r²SCAN": -5.75, "PBEsol": -5.36}, "η_in_HSE06": 0.39}, {"nucleus": "¹⁷O", "count": 1, "place_Å": "2.21 2.61 -2.15", "from_the_nearest_atom_with_the_most_spin_Å": 1.8, "neighbours": "2 Ge at 1.73 to 1.80 Å", "spin_on_each_atom": {"HSE06": 0.147, "DD-PBE0": 0.146, "r²SCAN": 0.15, "PBEsol": 0.148}, "spin_in_its_sphere_in_HSE06": {"s": 0.011, "p": 0.118}, "isotropic_a_MHz": {"HSE06": -95.5, "DD-PBE0": -97.7, "r²SCAN": -102, "PBEsol": -88.8}, "core's_part_of_a_in_HSE06_MHz": 19.2, "axial_b_MHz": {"HSE06": -24.3, "DD-PBE0": -24.3, "r²SCAN": -24.8, "PBEsol": -22.9}, "principal_values_in_HSE06_MHz": [-144, -71.7, -70.8], "axis_of_b_in_HSE06": "0.45 0.70 -0.55", "quadrupole_coupling_eQVzz/h_MHz": {"HSE06": -6.78, "DD-PBE0": -6.82, "r²SCAN": -6.53, "PBEsol": -6.55}, "η_in_HSE06": 0.77}, {"nucleus": "¹⁷O", "count": 1, "place_Å": "-0.07 3.58 -0.86", "from_the_nearest_atom_with_the_most_spin_Å": 1.76, "neighbours": "2 Ge at 1.73 to 1.76 Å", "spin_on_each_atom": {"HSE06": 0.052, "DD-PBE0": 0.051, "r²SCAN": 0.053, "PBEsol": 0.056}, "spin_in_its_sphere_in_HSE06": {"s": 0.004, "p": 0.042}, "isotropic_a_MHz": {"HSE06": -31.4, "DD-PBE0": -31.0, "r²SCAN": -34.5, "PBEsol": -33.7}, "core's_part_of_a_in_HSE06_MHz": 6.86, "axial_b_MHz": {"HSE06": -9.12, "DD-PBE0": -9.05, "r²SCAN": -9.34, "PBEsol": -8.98}, "principal_values_in_HSE06_MHz": [-49.6, -22.6, -21.9], "axis_of_b_in_HSE06": "-0.49 0.82 -0.30", "quadrupole_coupling_eQVzz/h_MHz": {"HSE06": -7.5, "DD-PBE0": -7.54, "r²SCAN": -7.23, "PBEsol": -7.24}, "η_in_HSE06": 0.58}, {"nucleus": "¹⁷O", "count": 1, "place_Å": "-0.24 1.46 -2.80", "from_the_nearest_atom_with_the_most_spin_Å": 1.78, "neighbours": "2 Ge at 1.73 to 1.78 Å", "spin_on_each_atom": {"HSE06": 0.026, "DD-PBE0": 0.025, "r²SCAN": 0.025, "PBEsol": 0.028}, "spin_in_its_sphere_in_HSE06": {"s": 0.004, "p": 0.016}, "isotropic_a_MHz": {"HSE06": -38.7, "DD-PBE0": -37.6, "r²SCAN": -40.0, "PBEsol": -43.8}, "core's_part_of_a_in_HSE06_MHz": 1.99, "axial_b_MHz": {"HSE06": -4.02, "DD-PBE0": -4.04, "r²SCAN": -3.91, "PBEsol": -3.78}, "principal_values_in_HSE06_MHz": [-46.8, -34.9, -34.6], "axis_of_b_in_HSE06": "0.38 -0.07 0.92", "quadrupole_coupling_eQVzz/h_MHz": {"HSE06": -7.86, "DD-PBE0": -7.89, "r²SCAN": -7.63, "PBEsol": -7.64}, "η_in_HSE06": 0.46}, {"nucleus": "¹⁷O", "count": 1, "place_Å": "2.38 -0.81 -0.95", "from_the_nearest_atom_with_the_most_spin_Å": 3.38, "neighbours": "1 Ge at 1.72 Å and 1 Hf at 1.93 Å", "spin_on_each_atom": {"HSE06": 0.025, "DD-PBE0": 0.025, "r²SCAN": 0.024, "PBEsol": 0.023}, "spin_in_its_sphere_in_HSE06": {"s": 0.002, "p": 0.005}, "isotropic_a_MHz": {"HSE06": -20.3, "DD-PBE0": -20.1, "r²SCAN": -22.9, "PBEsol": -22.4}, "core's_part_of_a_in_HSE06_MHz": 0.45, "axial_b_MHz": {"HSE06": -1.26, "DD-PBE0": -1.35, "r²SCAN": -1.3, "PBEsol": -0.92}, "principal_values_in_HSE06_MHz": [-22.9, -19.3, -18.9], "axis_of_b_in_HSE06": "-0.33 0.88 -0.35", "quadrupole_coupling_eQVzz/h_MHz": {"HSE06": -5.54, "DD-PBE0": -5.55, "r²SCAN": -5.34, "PBEsol": -5.36}, "η_in_HSE06": 0.14}], "agreement_between_methods": {"about": "Each is against HSE06. The overlap is 1 − Σ|s − s′|/Σ(|s| + |s′|) over all atoms, and is 1 where their spins are the same. The counts and the mean are over the shells above that have a principal value of 5 MHz or more in HSE06, and the mean is of the changes' sizes, in the principal value whose axis lies nearest to that of HSE06's largest.", "DD-PBE0": {"overlap_of_the_atoms'_spins": 0.98, "shells_with_the_same_sign_of_a": "8 of 8", "same_strongest_shell": true, "mean_change_in_the_largest_principal_value_percent": 2}, "r²SCAN": {"overlap_of_the_atoms'_spins": 0.97, "shells_with_the_same_sign_of_a": "8 of 8", "same_strongest_shell": true, "mean_change_in_the_largest_principal_value_percent": 4}, "PBEsol": {"overlap_of_the_atoms'_spins": 0.92, "shells_with_the_same_sign_of_a": "8 of 8", "same_strongest_shell": true, "mean_change_in_the_largest_principal_value_percent": 9}}, "host_crystal": {"space_group": "P3_121", "primitive_cell_Å": ["4.9873 0.0000 0.0000", "-2.4936 4.3191 0.0000", "0.0000 0.0000 5.6746"], "supercell_matrix": [[0, 1, -2], [2, -1, 0], [-3, -2, 0]], "nearest_image_Å": 12.4}, "run_times": ["a rough start in PBEsol or PBEsol+U, an HSE06 relaxation, and the couplings in HSE06 and then in the three other methods, in VASP (127 atoms): 8,714 s on 16 vCPUs (AMD EPYC)."]}